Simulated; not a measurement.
{"formula": "ScNb5", "space_group": "Cmmm", "property": "electric field gradients and quadrupole couplings", "method": {"name": "r²SCAN", "program": "dft", "known_error": "In our tests on 74 crystals, 83 quadrupole couplings of various elements lay typically 10% from the measured ones, and within 25% four times in five, though small ones can be far off."}, "notes": ["The gradients are for atoms at rest. Vzz is the tensor's principal value of largest size. A coupling is the size of eQVzz/h, for the isotope's tabulated quadrupole moment Q (Stone, IAEA, INDC(NDS)-0833, 2021). A site's number counts its element's sites in the structure's order."], "caution": "Some of these results are doubtful; see the notes after them.", "values": {"sites": {"Sc": {"Vzz_1e21_V_per_m2": -0.64, "asymmetry": 0.72, "isotope": "45Sc", "quadrupole_coupling_size_MHz": 3.38, "highest_NQR_line_MHz": 0.685}, "Nb1": {"Vzz_1e21_V_per_m2": -4.44, "asymmetry": 0.5, "Vzz_axis": "along b (towards a neighbouring Nb)", "isotope": "93Nb", "quadrupole_coupling_size_MHz": 34.4, "highest_NQR_line_MHz": 5.61}, "Nb2": {"Vzz_1e21_V_per_m2": -5.01, "asymmetry": 0.6, "Vzz_axis": "along c", "isotope": "93Nb", "quadrupole_coupling_size_MHz": 38.7, "highest_NQR_line_MHz": 6.26}, "Nb3": {"Vzz_1e21_V_per_m2": -2.88, "asymmetry": 0.01, "Vzz_axis": "along a", "isotope": "93Nb", "quadrupole_coupling_size_MHz": 22.3, "highest_NQR_line_MHz": 3.72}}}, "structure": {"cell": {"a": 4.745, "b": 9.916, "c": 4.777}, "sites": [["Sc", "2a", 0, 0, 0], ["Nb", "2c", 0.5, 0, 0.5], ["Nb", "4i", 0, 0.3246, 0], ["Nb", "4j", 0, 0.1763, 0.5]], "relaxed_in": "r²SCAN", "starting_structure": "a calculated one from the Alexandria database"}, "ground_state": {"method": "r²SCAN", "program": "dft", "energy_above_hull_meV_per_atom": 107, "magnetic_order": "none"}, "notes_on_the_results": {"notes": ["By Löwdin's projections, Nb1's d orbitals hold 4.35 electrons, and dxy + dx²−y² − (dxz + dyz)/2 − dz² is −0.01, with z along the axis of Vzz; Nb2's d orbitals hold 4.42 electrons, and dxy + dx²−y² − (dxz + dyz)/2 − dz² is 0.00, with z along the axis of Vzz; Nb3's d orbitals hold 4.40 electrons, and dxy + dx²−y² − (dxz + dyz)/2 − dz² is −0.01, with z along the axis of Vzz. These counts move charge from anions to cations, so they compare only between sites with like neighbours, and to about 0.03 electron. A positive imbalance makes Vzz more positive, but uneven p orbitals, which aren't counted, often outweigh it.", "At Sc, a coarser mesh of k-points may change the gradient by up to a quarter, or by 0.04 × 10²¹ V/m² where it is small."]}, "run_times": {"this_property": ["r²SCAN single point with electric field gradients, 2 runs (6 atoms): 13 s (3,888 k-points) and 13 s (1,890 k-points) on 16 vCPUs (Intel Xeon).", "r²SCAN single point (6 atoms, 864 k-points): 37 s on 4 vCPUs (Intel Xeon).", "Together these used 9.4 vCPU-minutes."]}}